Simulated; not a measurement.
{"formula": "Ti4MoCu", "space_group": "P4/mmm", "property": "a calculation that gave no result", "of": {"calculation": "magnetocrystalline anisotropy", "settings": {"functional": "r2SCAN", "self-consistent": false}}, "method": {"name": "magnetocrystalline anisotropy, for the crystal as relaxed in r²SCAN", "program": "dft"}, "caution": "The crystal's structure or ground state is in some doubt; see the notes after the results.", "structure": {"cell": {"a": 3.154, "c": 9.482}, "sites": [["Ti", "2g", 0, 0, 0.3422], ["Ti", "2h", 0.5, 0.5, 0.1579], ["Mo", "1a", 0, 0, 0], ["Cu", "1d", 0.5, 0.5, 0.5]], "relaxed_in": "r²SCAN", "starting_structure": "a calculated one from the Alexandria database"}, "ground_state": {"method": "r²SCAN", "program": "dft", "energy_above_hull_meV_per_atom": 81, "magnetic_order": "ferromagnetic", "kind_of_order_is_decided_in_this_method": false}, "notes_on_the_results": {"notes": ["The anisotropy is not settled, since the spins' response to spin–orbit coupling could not be solved.", "The remaining notes are on the crystal's structure and ground state.", "The magnetic order is undecided, since the lowest states are too close to rank with confidence. DFT often gives a metal weak moments that the real one lacks, so this one's may not be real."]}, "run_times": {"this_calculation": ["r²SCAN single point with force-theorem magnetic anisotropy, stopped by an error (6 atoms, 432 k-points, spin-polarised): 12 s on 16 vCPUs (Intel Xeon)."]}}